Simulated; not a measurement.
{"formula": "CaNi12B6", "space_group": "R-3m", "property": "electric field gradients and quadrupole couplings", "method": {"name": "r²SCAN", "program": "our DFT code", "known_error": "In our tests on 74 crystals, 83 quadrupole couplings of various elements lay typically 10% from the measured ones, and within 25% four times in five, though small ones can be far off."}, "notes": ["The gradients are for atoms at rest. Vzz is the tensor's principal value of largest size. A coupling is the size of eQVzz/h, for the isotope's tabulated quadrupole moment Q (Stone, IAEA, INDC(NDS)-0833, 2021). A site's number counts its element's sites in the structure's order."], "caution": "Some of these results are doubtful; see the notes after them.", "structure": {"cell": {"a": 9.448, "c": 7.328}, "sites": [["Ca", "3a", 0, 0, 0], ["Ni", "18g", 0.3689, 0, 0.5], ["Ni", "18h", 0.0897, 0.9103, 0.367], ["B", "18h", 0.1433, 0.8567, 0.6217]], "relaxed_in": "r²SCAN", "starting_structure": "a measured one from the Crystallography Open Database"}, "values": {"sites": {"Ca": {"Vzz_1e21_V_per_m2": -0.97, "asymmetry": 0.0, "isotope": "43Ca", "quadrupole_coupling_size_MHz": 0.953, "highest_NQR_line_MHz": 0.204}, "Ni1": {"Vzz_1e21_V_per_m2": 2.9, "asymmetry": 0.62, "isotope": "61Ni", "quadrupole_coupling_size_MHz": 11.4, "highest_NQR_line_MHz": 6.03}, "Ni2": {"Vzz_1e21_V_per_m2": -3.07, "asymmetry": 0.67, "isotope": "61Ni", "quadrupole_coupling_size_MHz": 12.0, "highest_NQR_line_MHz": 6.45}, "B": {"Vzz_1e21_V_per_m2": 0.61, "asymmetry": 0.34, "Vzz_axis": "at 81° to its shortest bond (to Ni)", "isotope": "11B", "quadrupole_coupling_size_MHz": 0.596, "highest_NQR_line_MHz": 0.303}}}, "ground_state": {"method": "r²SCAN", "program": "our DFT code", "energy_above_hull_meV_per_atom": 0, "magnetic_order": "none"}, "notes_on_the_results": {"notes": ["By Löwdin's projections, B's p orbital along the axis of Vzz holds 0.92 electrons, and the two across it 0.95 each on average. These counts move charge from anions to cations, so they compare only between sites with like neighbours, and to about 0.03 electron. In our tests an imbalance of under 0.2 electron followed the gradient poorly.", "The gradient at Ni1 and Ni2 is less sure than the known error says. In our repeats of gradients over 0.3 × 10²¹ V/m² that passed our other checks, our DFT code's and VASP's sizes differed by over a quarter at 17 of 48 sites of Ni and 12 of 44 of Ir, against 4% of all others.", "At Ca, Ni1 and Ni2, a coarser mesh of k-points may change the gradient by up to a quarter, or by 0.04 × 10²¹ V/m² where it is small."]}, "run_times": {"this_property": ["Our DFT code, r²SCAN single point with electric field gradients, 2 runs (19 atoms): 15 s (540 k-points) and 33 s (11×11×11 k-mesh) on 16 vCPUs.", "Our DFT code, r²SCAN single point (19 atoms, 540 k-points): 19 s on 16 vCPUs (AMD EPYC).", "Together these used 18 vCPU-minutes."]}}